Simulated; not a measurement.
{"formula": "KTiS2", "space_group": "R3m", "property": "magnetic ground state among collinear orders", "method": {"name": "r²SCAN", "program": "dft", "known_error": "On metals with no moment on V to Ni or in an f shell in our tests, it told rightly whether a magnet has a net moment or is an antiferromagnet in 4 of 7, gave moments to 7 of 18 that have no magnetic order, and made weak magnets' moments several times too large. Its competing phases and elements may have used any of our builds. Put on one zero, their energies agreed within 0.13 meV per atom in nine of ten, but about one magnetic run in fifty ended in another state."}, "notes": ["The moments are spins alone, and a site's is that within a sphere whose radius is about 0.4 of its atom's shortest bond.", "The polarisation is averaged over about 0.1 eV.", "A real form can lie above another if it is made at high pressure or temperature. DFT can also misrank two forms, as r²SCAN puts rutile above anatase, and hcp Co above bcc.", "Without a U, r²SCAN can turn an insulating sulfide or selenide with moments into a metal, as r²SCAN did GaV₄S₈ in our tests, though most such metals had no gap in HSE06 either.", "r²SCAN can give a metal moments that are too large, or that the real one lacks, and can choose the wrong order."], "caution": "Some of these results are doubtful; see the notes after them.", "structure": {"cell": {"a": 3.639, "c": 22.005}, "sites": [["K", "3a", 0, 0, 0], ["Ti", "3a", 0, 0, 0.1689], ["S", "3a", 0, 0, 0.5646], ["S", "3a", 0, 0, 0.7725]], "relaxed_in": "r²SCAN", "starting_structure": "a calculated one from the Materials Project"}, "values": {"magnetic_order": "ferromagnetic", "kind_of_order_is_decided_in_this_method": false, "net_moment_μB_per_formula_unit": 1.0, "magnetisation_T": 0.14, "site_moments_μB": {"Ti": 0.78}, "spin_polarisation_at_fermi_level_percent": 100, "whole_band_gap_of_the_insulating_spin_eV": 1.88, "list_of_orders": [{"order": "parallel spins", "energy_meV_per_magnetic_atom": 0}, {"order": "spins opposed in none of the Ti–Ti pairs at 3.64 Å, none at 6.30 Å and all at 7.63 Å", "energy_meV_per_magnetic_atom": 0.4}, {"order": "spins opposed in 2/3 of the Ti–Ti pairs at 3.64 Å, 1/3 at 6.30 Å and 1/3 at 7.63 Å", "energy_meV_per_magnetic_atom": 35}, {"order": "spins opposed in 1/3 of the Ti–Ti pairs at 3.64 Å, 2/3 at 6.30 Å and 1/6 at 7.63 Å", "energy_meV_per_magnetic_atom": 41}]}, "ground_state": {"method": "r²SCAN", "program": "dft", "energy_above_hull_meV_per_atom": 48}, "notes_on_the_results": {"notes": ["By their coarse meshes of k-points, the list's energies can be several meV off.", "Another structure of this formula, one from the Materials Project in space group R-3m, lies 14 meV per atom below the crystal.", "The magnetic order is undecided, since the lowest states are too close to rank with confidence. One of them has opposed spins and no net moment, and the values are for another.", "This is the lowest state found from seven collinear starts. The list's distances and energies, per Ti, are from rougher runs with fewer k-points, on the structure relaxed from parallel spins. With the full k-points, and relaxed only where that promised a gain, the best other state lies 0.2 meV per Ti higher. The list leaves out further states, from +74 up.", "The Ti ions lie on a symmetry axis and, by a rough count from the net moment, may have their d level partly filled, and no run started from a Jahn–Teller distortion that alternates from ion to ion. So r²SCAN could have missed a gap that needs such a distortion, or an order of the orbitals or charges.", "It is a half-metal, with its gap in the minority spin."]}}